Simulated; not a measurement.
{"formula": "ScCu5Sn2", "space_group": "P4/mmm", "property": "plasma frequency and Fermi velocity", "method": {"name": "r²SCAN", "program": "The DFT code and BoltzTraP2 26.3.1", "known_error": "In our tests on 28 metals, its plasma frequencies missed the measured ones by 13% in the median and were mostly too high, most of all in the magnets Fe and FeSn, at 1.7 and 2.6 times the measured."}, "notes": ["BoltzTraP2 interpolated the bands from 168 irreducible k-points. The sums over the Fermi surface are at 300 K, without spin–orbit coupling. The plasma frequency is Drude's, unscreened. All electrons are taken to have one mean free path λ, which isn't calculated. Correlations that make electrons heavier are left out.", "The remaining notes are on the crystal's structure and ground state.", "r²SCAN puts grey tin, the reference for Sn, about 0.1 eV per atom too far below white tin, the metal (against the real difference in Mehl et al., arXiv:2010.07168). So a metal's formation energy can be about 0.1 eV too high for each Sn atom, as our fit to measured intermetallics also finds, with a wide scatter. That changes its energy above the hull only where elemental Sn is a competing phase."], "structure": {"cell": {"a": 4.267, "c": 6.727}, "sites": [["Sc", "1a", 0, 0, 0], ["Cu", "1d", 0.5, 0.5, 0.5], ["Cu", "4i", 0, 0.5, 0.2728], ["Sn", "1b", 0, 0, 0.5], ["Sn", "1c", 0.5, 0.5, 0]], "relaxed_in": "r²SCAN", "starting_structure": "a calculated one from the Open Quantum Materials Database"}, "values": {"plasma_frequency_eV": 4.81, "rms_fermi_velocity_1e5_m_per_s": 6.4, "resistivity_times_mean_free_path_1e-16_ohm_m2": 14.5, "lowest_plasma_frequency_eV": 4.47, "highest_plasma_frequency_eV": 4.98, "resistivity_times_mean_free_path_along_best_axis_1e-16_ohm_m2": 14.5, "resistivity_times_mean_free_path_along_worst_axis_1e-16_ohm_m2": 14.6}, "ground_state": {"method": "r²SCAN", "program": "dft", "energy_above_hull_meV_per_atom": 125, "magnetic_order": "none"}, "notes_on_the_results": {"notes": ["The plasma frequency is 4.98 eV in the ab plane and 4.47 along c, with a root mean square of 4.81. On their own k-mesh, these sums have 0.33 states per eV and atom at the Fermi level.", "The resistivity times λ is 14.5 × 10⁻¹⁶ Ω m² in the ab plane and 14.6 along c, with a harmonic mean of 14.5."]}, "run_times": {"this_property": ["r²SCAN single point with band energies, 2 runs (8 atoms, 384 k-points): 10 s (bands at 72 k-points) and 13 s (bands at 168 k-points) on 4 vCPUs (AMD EPYC).", "r²SCAN single point with band energies (8 atoms, 384 k-points, bands at 320 k-points): 11 s on 16 vCPUs (AMD EPYC).", "BoltzTraP2, band interpolation and Boltzmann transport, 2 runs (8 atoms, 6 bands): 12 s (168 irreducible k-points) and 14 s (72 irreducible k-points) on 4 vCPUs (Intel Xeon).", "Together these used 6.2 vCPU-minutes."]}}